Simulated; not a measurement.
{"material": "amorphous Ti₀.₈Nd₀.₂O₁.₉ on GaN", "family": "amorphous insulators on GaN and silicon carbide", "design": {"channel": "GaN", "host": "Ti", "guest": "Nd", "share": 0.2, "nitrogen": 0}, "what": "band alignment of amorphous Ti₀.₈Nd₀.₂O₁.₉ on GaN(0001)", "method": "The line-up is the mean of 10 stacks in r²SCAN, and the insulator's edges are the median of 6 vibrating cells in dielectric-dependent PBE0. All were quenched with the learned potential PET-MAD. The channel's edges are HSE06's, with spin–orbit coupling. The code is our DFT code, but for the channel's lattice and spin–orbit shift and the permittivity, which are VASP's. The interfaces are abrupt, with no interlayer. A stack has a gap if r²SCAN gives it over 0.3 eV at its one k-point. The others are averaged in, and the barriers are unsound if they are the majority. VASP is version 6.6.1, in our patched build r9 for the channel, and our patched build r10 for the permittivity. Stacks and cells of the glass are tested by their structures, with limits of our own, and those that fail are left out of the means. A stack fails if no chain of bonds leads through its insulator, if it holds a molecule of N₂, or if it partly crystallised. A cell of the glass fails for either of the last two reasons, and also counts as partly crystallised if neighbouring cations' bond-order vectors q₆ overlap by over 0.5 on average. One with a bond between two anions is also run in r²SCAN on 2×2×2 k-points, and fails unless it has a gap of at least 0.5 eV there. Any that fail several tests are counted under only one. The method's own check against measurements was made without these tests. In 1 of the 6 cells of the glass that count, the relaxation stopped with a force of over 0.1 eV/Å left. The largest is 0.51 eV/Å. In 4 of the 6 cells of the glass that count, the conduction edge passes over a different number of empty levels in the snapshot than at rest, so its shift with the vibrations is partly a change of level. PET-MAD gives forces in two ways, as the gradient of its energy and by a quicker direct prediction, which needn't agree with it. The glass alone was quenched with the gradient. The stacks, and the glasses in the method's own check against measurements, were quenched with the direct forces. On average, the middles of the stacks' films are 93% as dense as the glass. The optical permittivity is from r²SCAN in VASP.", "check_against_measurements": {"summary": "Barriers for holes were compared with 18 photoemission values from three groups, mostly of simple oxides on GaN. A change of insulator within one group's values was 0.63 eV off, against 1.03 eV for predicting no change, but among the metal oxides alone it was hardly better than predicting no change. Barriers for electrons failed the same check (1.6 eV off, no better than no change), and oxynitrides, the interface's own dipole and the other properties are unchecked.", "properties": {"barrier for holes": {"bar": "missed, with an error in a change of 0.63 eV, where 0.5 was allowed and predicting no change gives 1.03", "least_change_taken_as_resolved": "0.65 eV"}}, "failed": {"barrier for electrons": "an error in a change of 1.63 eV, against a bar of 0.50 and 1.60 for predicting no change"}}, "known_limit": "Against 12 measured cases on GaN and SiC, ten of this method's conduction edges were within about 0.8 eV, as often high as low. MgO's was about 3 eV too low, and that of an oxide of Al and Ti 1.5 eV too high. So a change in the barrier for electrons between insulators was no better than predicting none. Where our DFT code holds a lanthanide's 4f shell in the core, it uses pslibrary's PAW files with an added f projector. That projector was set by agreement with VASP, so a repeat in VASP isn't wholly independent.", "caveats": ["The learned potential treated Nd as La. DFT has Nd with its 4f shell in the core, so the edges leave out any 4f levels.", "By our own rule, a cell is partly crystallised if its cations' strongest Bragg peak is over half a perfect crystal's. Glassy ones have 0.15 to 0.4 of it, and some lie between.", "The hybrid's gaps of these glasses can miss those of real films by about 2 eV either way. Silica's is 9.9 eV against a measured 8.9 (Afanas'ev and Stesmans, 2000), and MgO's barriers on GaN are 2.3 eV for holes and 0.1 for electrons, against a measured 1.2 and 2.8 (Supardan and colleagues, 2019)."], "against_photoemission": "This very pair wasn't compared. In the check's TiO₂ on GaN, the insulator's conduction edge over the channel's valence edge is 0.53 eV above one group's measured value, and the barrier for holes is 0.34 eV above one group's measured value. This design may miss by another amount.", "percent_of_stacks_with_a_gap": 100.0, "channel_gap_ev": 3.154, "values": {"electron_barrier_ev": 0.776, "hole_barrier_ev": 0.933, "insulator_gap_ev": 4.863, "density_g_cm3": 4.117, "optical_permittivity": 4.472}, "standard_errors_of_sampling": {"electron_barrier_ev": 0.087, "hole_barrier_ev": 0.074, "insulator_gap_ev": 0.052, "density_g_cm3": 0.049, "optical_permittivity": 0.045}, "tests_of_the_structures": {"stacks": {"calculated": 10, "passed": 10}, "cells_of_the_glass": {"calculated": 6, "passed": 6}}, "definitions": "The barrier for holes is the channel's valence edge less the insulator's, and that for electrons is the insulator's conduction edge less the channel's. By our own rule, the glass's valence edge passes over one filled level for every 20 anions, which in oxides usually puts it 0.2 to 0.7 eV under the highest, and with nitrogen can put it further. Its conduction edge passes over up to as many empty levels that are spread over fewer than ten atoms.", "run_times": ["r²SCAN and HSE06 on the channel's crystal in our DFT code (4 atoms): 11 s on 16 vCPUs (Intel Xeon).", "melt and quench of the insulator on the channel with PET-MAD, 10 runs (293 atoms): 988 to 1,853 s each on 16 vCPUs (AMD EPYC, Intel Xeon).", "r²SCAN relaxation of the stack in our DFT code, 10 runs (383 atoms): 652 to 1,441 s each on 16 vCPUs (AMD EPYC, Intel Xeon).", "melt, quench and vibrations of the glass with PET-MAD, on its energy's gradient, 6 runs (116 atoms): 3,270 to 3,485 s each on 4 vCPUs (AMD EPYC).", "r²SCAN relaxation of the glass in our DFT code, 6 runs (116 atoms): 175 to 533 s each on 16 vCPUs (AMD EPYC).", "levels of the glass in our DFT code, once with HSE06 and twice with dielectric-dependent PBE0, 6 runs (116 atoms): 353 to 684 s each on 16 vCPUs (AMD EPYC, Intel Xeon)."]}